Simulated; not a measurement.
{"formula": "CsBeAs", "space_group": "C2/m", "property": "orbital make-up of the electronic states", "method": {"name": "r²SCAN+rVV10, with Löwdin's projections of the states", "program": "our DFT code", "known_error": "In our tests on 61 crystals, our DFT code and VASP agreed within 0.05 eV on a centre and 1 point on a share nine times in ten, but another choice of orbitals often changes a share by 10 to 60% of itself, and typically moves a centre by 0.1 eV, or by 0.3 for an early metal's d and 0.7 for a metal's p."}, "notes": ["Our DFT code projects the states on free atoms' orbitals, made orthogonal by Löwdin's method, and our own script averages over energy, so counts and shares are approximate.", "A shell's centre is the mean energy of the middle 80% of its filled states, over all its element's atoms, and its marks are the means around their 10% and 90% points. Its count includes its share of the bonds, so a formally empty shell has one too.", "Energies are from the valence-band top, and states are counted down to −17 eV. A shell may have gaps between its marks, so its centre is a mean and needn't be a level. Weight in a distant band can pull a mark far out, and the centre too.", "The shares of the highest filled and the lowest empty state are means over any states that are degenerate with them. Those within 0.3 eV can differ, since a flatter band nearby can outweigh that state.", "The empty d shell of Cs isn't projected on, so the other atoms' shares take in part of that weight.", "These states are calculated without spin–orbit coupling, which would split Cs 5p.", "The remaining notes are on the crystal's structure and ground state.", "The gap in r²SCAN+rVV10 is typically 20 to 30% too narrow, by our tests."], "caution": "Some of these results are doubtful; see the notes after them.", "values": {"filled_shells": {"Cs 5p": {"electrons_per_atom": 5.9, "centre_eV": -9.26, "lower_mark_eV": -9.9, "upper_mark_eV": -8.9}, "As 4s": {"electrons_per_atom": 1.4, "centre_eV": -9.86, "lower_mark_eV": -11.3, "upper_mark_eV": -4.3}, "As 4p": {"electrons_per_atom": 4.0, "centre_eV": -1.86, "lower_mark_eV": -4.1, "upper_mark_eV": -0.6}}, "shares_within_0.3_eV_of_the_valence_band_top_percent": {"As 4p": 80, "the rest": 19}, "shares_within_0.3_eV_of_the_conduction_band_bottom_percent": {"As 4p": 7, "As 4s": 1, "the rest": 93}, "shares_of_the_highest_filled_state_percent": {"As 4p": 82, "the rest": 18}, "shares_of_the_lowest_empty_state_percent": {"As 4p": 6, "the rest": 94}}, "structure": {"cell": {"a": 13.997, "b": 3.86, "c": 6.611, "beta": 106.71}, "sites": [["Cs", "4i", 0.0904, 0, 0.3098], ["Be", "4i", 0.2164, 0, 0.923], ["As", "4i", 0.3572, 0, 0.1917]], "relaxed_in": "r²SCAN+rVV10", "starting_structure": "a calculated one from the Open Quantum Materials Database"}, "ground_state": {"method": "r²SCAN+rVV10", "program": "our DFT code", "energy_above_hull_meV_per_atom": 0, "magnetic_order": "none"}, "notes_on_the_results": {"notes": ["The highest energy at which Cs 5p holds most of the states is −8.67 eV, and the next band begins 4.10 eV above that.", "The rest of the states lies in shells that aren't named, such as most elements' outer s, or in no orbital, as between the atoms. At the conduction-band bottom it is so large that the named shells are a poor description. Most metals' empty p shells aren't projected on, so their neighbours' counts and shares take in part of that weight."]}, "run_times": {"this_property": ["Our DFT code, r²SCAN+rVV10 single point with density of states (6 atoms, 196 k-points, 2,025-point k-mesh for the density of states): 26 s on 16 vCPUs (Intel Xeon)."]}}